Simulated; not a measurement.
{"material": "PtPb₄ on AlGaAs₂(001)", "family": "metallic compounds on III–V and II–VI semiconductors", "design": {"semiconductor": "AlGaAs2", "face": "(001)", "contact": "PtPb4"}, "name": "PtPb₄ on AlGaAs₂(001)", "semiconductor": "AlGaAs2", "semiconductor_face": "(001)", "contact": "PtPb4", "contact_structure": "relaxed from COD 1539051", "contact_space_group": "P4/nbm", "spin": "none, so any magnetic order is left out", "terminating_element": null, "segregated_element": null, "method": "Periodic cells of alternating semiconductor and contact, each with two interfaces and its own orientation of the contact, which takes the strain. The learned potential PET-MAD chose each cell's endings and arrangement. Our DFT code then relaxed all but the semiconductor's middle in r²SCAN (PAW, 480 eV). A barrier joins r²SCAN's Fermi level to the bulk's HSE06 band edges through the electrostatic potential in that middle, with spin–orbit coupling in the valence edge. It and the interface energy are means of the cell's two interfaces. The interface energy is against the bulk semiconductor and the strained contact, whose strain energy is the learned potential's, at the chemical potentials given, which are in the middle of any range that is left free, and against the pure element for any added atoms. That with no reservoir has each cell at the potentials that favour it least, of those that the two crystals allow with the difference between the two mixed elements held as given. A relaxation has settled once its forces are under 0.12 eV/Å and the next step promises under 0.03 eV, or once they are under 0.35 eV/Å and two steps have gained under 0.03 eV.", "check_against_measurements": {"summary": "This method failed its comparison with measurements on such contacts. Against 47 published barriers of cleanly laid contacts on III–V crystals, nearly all pure metals and two on an antimony-covered face, it was 0.30 eV off (root mean square), and 0.19 eV too low on average. The difference between two contacts on one crystal was 0.22 eV off, which is worse than the 0.17 eV of predicting none, though the difference between two semiconductors under one metal did beat that. These compounds, the ordered alloys and interface energies are unchecked. So these values are this method's, and aren't known to be a real contact's.", "properties": {}}, "notes": ["with one cell, the barrier is that of the arrangement found, and another search could give a different one", "arsenic's chemical potential is against its layers as r²SCAN relaxed them, which lie much further apart than in grey arsenic", "every interface is clean and at 0 K; the search lets the outer 3 to 4 Å of each crystal mix, which for a reactive metal can take up most or all of the contact, as that may be only 11 Å thick", "the search is short and can miss the lowest arrangement, and the barriers have no image lowering or band bending", "the k-mesh is shifted to leave out the zone's centre, so states at a band's very edge aren't sampled; a negative barrier means that the Fermi level lies in the band, and its size is rough", "VASP supplied the band edges' small steps from the k-mesh to the true extrema, and the spin–orbit shift", "the two mixed elements' chemical potentials differ as the energies of formation of AlAs and GaAs do, or as nearly as the contact allows", "AlGaAs₂ is an ordered crystal, which stands for the alloy with equal parts", "a parent compound's calculated gap is 0.2 to 0.4 eV too narrow, so this crystal's is probably narrower than the real alloy's"], "caution": "Some of these results are doubtful; see the notes after them.", "electron_barrier_eV": 1.14, "hole_barrier_eV": 0.6, "hse06_band_gap_eV": 1.74, "interface_energy_J_per_m2": 0.68, "interface_energy_with_no_reservoir_J_per_m2": 0.9, "values_are": "means over the cells", "cells_without_a_result": 0, "barrier_standard_error_eV": 0.14, "barrier_standard_error_is": "from the 0.14 eV by which such a contact's cells usually scatter", "chemical_potentials_against_the_elements_eV": {"Al": -0.79, "Ga": -0.45, "As": -0.45, "Pt": -0.42, "Pb": -0.1}, "cells": [{"contact_face": "(100)", "contact_strains_percent": [4.5, -5.9], "area_angstrom2": 80.6, "formula": "Al20As45Ga21Pb32Pt9", "electron_barrier_eV": 1.14, "hole_barrier_eV": 0.6, "interface_energy_J_per_m2": 0.68, "k_mesh": [4, 4, 1], "largest_force_eV_per_angstrom": 0.119, "relaxation_settled": true, "thickest_mixed_layer_angstrom": 0.0, "contact_atoms": 41, "contact_atoms_over_3.6_angstrom_from_the_semiconductors": 28, "structure_from_the_learned_potential": {"lattice_angstrom": [[4.015, 8.029, 0.0], [-8.029, 4.015, 0.0], [-0.923, -1.015, 39.015]], "species": ["Pb", "Pb", "Pb", "Pb", "Pb", "Pb", "Pb", "Pb", "Pt", "As", "As", "As", "As", "As", "Al", "Al", "Al", "Al", "Al", "As", "As", "As", "As", "As", "Ga", "Ga", "Ga", "Ga", "Ga", "As", "As", "As", "As", "As", "Al", "Al", "Al", "Al", "Al", "As", "As", "As", "As", "As", "Ga", "Ga", "Ga", "Ga", "Ga", "As", "As", "As", "As", "As", "Al", "Al", "Al", "Al", "Al", "As", "As", "As", "As", "As", "Ga", "Ga", "Ga", "Ga", "Ga", "As", "As", "As", "As", "As", "Al", "Al", "Al", "Al", "Al", "As", "As", "As", "As", "As", "Ga", "Ga", "Ga", "Ga", "Ga", "As", "As", "As", "As", "As", "Ga", "Pt", "Pt", "Pb", "Pb", "Pb", "Pb", "Pb", "Pb", "Pb", "Pb", "Pt", "Pt", "Pb", "Pb", "Pb", "Pb", "Pb", "Pb", "Pb", "Pb", "Pt", "Pt", "Pb", "Pb", "Pb", "Pb", "Pb", "Pb", "Pb", "Pb", "Pt", "Pt"], "cartesian_positions_angstrom": [[1.22, 3.329, -14.853], [-4.571, 10.483, -14.696], [-0.983, 9.484, -14.671], [-2.43, 4.795, -14.46], [-5.687, 4.418, -13.797], [-1.596, 1.591, -13.719], [0.174, 6.659, -13.367], [-3.847, 7.686, -13.223], [-0.275, 3.993, -12.675], [1.89, 3.984, -11.426], [-1.736, 7.996, -11.437], [-2.385, 4.022, -11.374], [2.794, 8.041, -11.268], [-6.734, 4.017, -11.188], [-2.004, 6.009, -9.987], [2.111, 5.964, -9.963], [-2.041, 9.964, -9.972], [-1.911, 2.068, -9.948], [-6.142, 6.076, -9.894], [0.038, 6.045, -8.582], [0.012, 10.031, -8.6], [-4.042, 6.024, -8.574], [-3.985, 9.962, -8.464], [-0.023, 2.081, -8.399], [-4.014, 4.01, -7.153], [-0.003, 8.039, -7.143], [-4.017, 12.037, -7.085], [-4.019, 7.972, -7.062], [0.006, 4.094, -7.054], [-6.004, 4.009, -5.678], [2.011, 4.019, -5.638], [1.992, 8.027, -5.673], [-2.027, 4.029, -5.67], [-1.991, 8.021, -5.669], [-2.007, 10.037, -4.256], [-6.022, 6.022, -4.256], [2.007, 6.022, -4.256], [-2.007, 2.007, -4.256], [-2.007, 6.022, -4.256], [0.0, 10.037, -2.844], [-4.015, 6.022, -2.844], [-4.015, 10.037, -2.844], [0.0, 2.007, -2.844], [0.0, 6.022, -2.844], [-4.015, 4.015, -1.422], [-4.015, 8.029, -1.422], [0.0, 0.0, -1.422], [0.0, 4.015, -1.422], [0.0, 8.029, -1.422], [-6.022, 4.015, 0.0], [2.007, 4.015, 0.0], [2.007, 8.029, 0.0], [-2.007, 4.015, 0.0], [-2.007, 8.029, 0.0], [-2.007, 10.037, 1.411], [-6.022, 6.022, 1.411], [2.007, 6.022, 1.411], [-2.007, 2.007, 1.411], [-2.007, 6.022, 1.411], [0.0, 10.037, 2.822], [-4.015, 6.022, 2.822], [-4.015, 10.037, 2.822], [0.0, 2.007, 2.822], [0.0, 6.022, 2.822], [-4.015, 4.015, 4.245], [-4.015, 8.029, 4.245], [0.0, 0.0, 4.245], [0.0, 4.015, 4.245], [0.0, 8.029, 4.245], [-6.024, 4.011, 5.672], [2.011, 4.016, 5.668], [2.004, 8.02, 5.671], [-2.003, 4.013, 5.669], [-2.006, 8.027, 5.676], [-2.004, 2.003, 7.074], [-6.017, 6.023, 7.076], [-1.984, 6.016, 7.087], [2.002, 6.016, 7.09], [-2.032, 10.036, 7.091], [-3.999, 6.07, 8.467], [-0.008, 10.012, 8.455], [0.006, 1.995, 8.496], [0.018, 5.924, 8.536], [-4.045, 10.103, 8.534], [-4.006, 4.035, 9.822], [0.053, 7.971, 9.859], [-4.072, 8.084, 9.91], [-0.016, 0.061, 10.012], [0.012, 3.916, 10.03], [-1.983, 8.077, 11.219], [-5.946, 4.121, 11.359], [-2.1, 3.819, 11.345], [1.945, 8.188, 11.431], [-5.977, 7.8, 11.464], [-1.167, 10.042, 12.352], [-2.74, 2.034, 12.938], [-5.501, 5.886, 12.993], [-2.554, 6.023, 12.939], [2.102, 5.986, 13.104], [-0.106, 1.814, 14.113], [-4.324, 3.825, 14.644], [-3.193, 10.294, 14.755], [-0.456, 5.011, 15.087], [0.833, 8.323, 15.1], [-4.741, 7.333, 15.228], [3.393, 8.094, 16.322], [-2.792, 5.709, 16.505], [-3.601, 3.394, 17.813], [2.482, 5.56, 17.384], [0.276, 2.45, 17.486], [-1.927, 8.333, 17.133], [-4.635, 6.471, 18.592], [1.529, 8.548, 18.501], [-2.761, 11.36, 18.375], [-0.733, 5.405, 18.501], [-1.501, 2.948, 19.785], [-3.624, 8.922, 19.575], [-3.67, 4.352, 21.113], [2.279, 6.312, 20.917], [0.664, 1.507, 20.925], [-1.373, 7.623, 20.87], [-4.622, 7.393, 21.953], [1.331, 9.381, 21.943], [-2.44, 10.539, 21.736], [-0.323, 4.578, 21.947], [3.422, 7.83, 23.161], [-2.377, 6.048, 23.138]]}, "structure_relaxed_in_r2scan": {"lattice_angstrom": [[4.015, 8.029, 0.0], [-8.029, 4.015, 0.0], [-0.977, -1.064, 39.049]], "species": ["Pb", "Pb", "Pb", "Pb", "Pb", "Pb", "Pb", "Pb", "Pt", "As", "As", "As", "As", "As", "Al", "Al", "Al", "Al", "Al", "As", "As", "As", "As", "As", "Ga", "Ga", "Ga", "Ga", "Ga", "As", "As", "As", "As", "As", "Al", "Al", "Al", "Al", "Al", "As", "As", "As", "As", "As", "Ga", "Ga", "Ga", "Ga", "Ga", "As", "As", "As", "As", "As", "Al", "Al", "Al", "Al", "Al", "As", "As", "As", "As", "As", "Ga", "Ga", "Ga", "Ga", "Ga", "As", "As", "As", "As", "As", "Al", "Al", "Al", "Al", "Al", "As", "As", "As", "As", "As", "Ga", "Ga", "Ga", "Ga", "Ga", "As", "As", "As", "As", "As", "Ga", "Pt", "Pt", "Pb", "Pb", "Pb", "Pb", "Pb", "Pb", "Pb", "Pb", "Pt", "Pt", "Pb", "Pb", "Pb", "Pb", "Pb", "Pb", "Pb", "Pb", "Pt", "Pt", "Pb", "Pb", "Pb", "Pb", "Pb", "Pb", "Pb", "Pb", "Pt", "Pt"], "cartesian_positions_angstrom": [[1.178, 3.377, -14.822], [-4.482, 10.476, -14.661], [-1.076, 9.529, -14.662], [-2.365, 4.792, -14.539], [-5.697, 4.497, -13.748], [-1.673, 1.535, -13.729], [0.16, 6.71, -13.413], [-3.874, 7.66, -13.162], [-0.285, 3.996, -12.575], [1.883, 3.978, -11.388], [-1.74, 7.986, -11.423], [-2.45, 3.991, -11.376], [2.81, 8.046, -11.254], [-6.738, 4.014, -11.165], [-1.999, 5.986, -9.998], [2.099, 5.981, -9.949], [-2.038, 9.956, -9.964], [-1.901, 2.067, -9.931], [-6.129, 6.058, -9.869], [0.03, 6.041, -8.575], [0.017, 10.023, -8.593], [-4.027, 6.015, -8.562], [-3.986, 9.962, -8.46], [-0.019, 2.079, -8.384], [-4.013, 4.003, -7.143], [-0.006, 8.034, -7.134], [-4.017, 12.033, -7.079], [-4.014, 7.968, -7.06], [0.01, 4.094, -7.046], [-6.007, 4.008, -5.681], [2.015, 4.019, -5.644], [1.991, 8.026, -5.68], [-2.027, 4.028, -5.672], [-1.992, 8.02, -5.671], [-2.007, 10.037, -4.256], [-6.022, 6.022, -4.256], [2.007, 6.022, -4.256], [-2.007, 2.007, -4.256], [-2.007, 6.022, -4.256], [0.0, 10.037, -2.844], [-4.015, 6.022, -2.844], [-4.015, 10.037, -2.844], [0.0, 2.007, -2.844], [0.0, 6.022, -2.844], [-4.015, 4.015, -1.422], [-4.015, 8.029, -1.422], [0.0, 0.0, -1.422], [0.0, 4.015, -1.422], [0.0, 8.029, -1.422], [-6.022, 4.015, 0.0], [2.007, 4.015, 0.0], [2.007, 8.029, 0.0], [-2.007, 4.015, 0.0], [-2.007, 8.029, 0.0], [-2.007, 10.037, 1.411], [-6.022, 6.022, 1.411], [2.007, 6.022, 1.411], [-2.007, 2.007, 1.411], [-2.007, 6.022, 1.411], [0.0, 10.037, 2.822], [-4.015, 6.022, 2.822], [-4.015, 10.037, 2.822], [0.0, 2.007, 2.822], [0.0, 6.022, 2.822], [-4.015, 4.015, 4.245], [-4.015, 8.029, 4.245], [0.0, 0.0, 4.245], [0.0, 4.015, 4.245], [0.0, 8.029, 4.245], [-6.022, 4.005, 5.669], [2.012, 4.014, 5.664], [2.002, 8.019, 5.668], [-2.005, 4.01, 5.665], [-2.007, 8.022, 5.674], [-2.003, 2.002, 7.073], [-6.014, 6.019, 7.071], [-1.981, 6.011, 7.088], [2.004, 6.012, 7.089], [-2.029, 10.028, 7.091], [-4.001, 6.063, 8.469], [-0.004, 10.006, 8.459], [0.011, 1.987, 8.489], [0.02, 5.911, 8.53], [-4.04, 10.099, 8.531], [-4.018, 4.026, 9.828], [0.068, 7.957, 9.844], [-4.07, 8.078, 9.902], [-0.016, 0.055, 10.006], [0.011, 3.902, 10.022], [-1.978, 8.096, 11.182], [-5.963, 4.097, 11.361], [-2.091, 3.83, 11.315], [1.958, 8.166, 11.405], [-5.976, 7.77, 11.44], [-1.142, 10.023, 12.356], [-2.712, 2.029, 12.934], [-5.451, 5.876, 12.986], [-2.483, 6.032, 12.887], [2.106, 5.965, 13.072], [-0.081, 1.842, 14.094], [-4.267, 3.828, 14.59], [-3.213, 10.35, 14.757], [-0.51, 5.053, 15.096], [0.885, 8.288, 15.046], [-4.708, 7.356, 15.183], [3.389, 8.105, 16.342], [-2.784, 5.754, 16.568], [-3.606, 3.364, 17.734], [2.493, 5.517, 17.376], [0.218, 2.524, 17.467], [-1.936, 8.393, 17.139], [-4.653, 6.503, 18.578], [1.519, 8.552, 18.516], [-2.777, 11.439, 18.431], [-0.725, 5.432, 18.558], [-1.532, 2.962, 19.796], [-3.605, 8.953, 19.567], [-3.682, 4.438, 21.028], [2.282, 6.36, 20.91], [0.568, 1.445, 20.953], [-1.373, 7.614, 20.876], [-4.636, 7.417, 21.957], [1.278, 9.437, 21.982], [-2.418, 10.494, 21.838], [-0.303, 4.544, 21.974], [3.35, 7.814, 23.227], [-2.392, 6.02, 23.124]]}}], "notes_on_the_results": {"notes": ["in cell 1 the two interfaces together are rich in the semiconductor's anions, as the search could choose among a face's endings and add atoms; a real contact with fewer to draw on could have another barrier", "the search could add or remove atoms at the chemical potentials given, as if from a reservoir, and the interface energy includes what that gained; had the two crystals been their only source, with pure elements left over or the alloy's proportions shifted, the same cells would give 0.90 J/m², or less if those elements reacted in turn", "along (001) this ordered alloy is a stack of pure planes, and the search tried only three of each face's four endings, so which parent compound's layer meets the contact, and a surplus of up to a plane, may come from that limit or from only a slight preference"]}, "run_times": ["structure search with the learned potential PET-MAD, 3 runs (127 to 144 atoms): 469 to 711 s each on 16 vCPUs (AMD EPYC, Intel Xeon).", "r²SCAN relaxation in our DFT code (127 atoms): 185 s on 16 vCPUs (AMD EPYC).", "r²SCAN single point in our DFT code (127 atoms): 1,275 s on 16 vCPUs (AMD EPYC)."]}